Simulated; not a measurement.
{"formula": "ScNi3Al2", "space_group": "P6/mmm", "property": "optical response and colour of a metal", "method": {"name": "r²SCAN", "program": "dft", "known_error": "In our tests on 21 metals, its reflectance near 633 nm missed the measured one by 4 percentage points in the median, but by 19 to 28 in copper, TiN and AuAl₂, and in an earlier test by 38 in VN."}, "notes": ["The spectrum is that of independent particles, without local fields or spin–orbit coupling. The free electrons' damping isn't calculated, but taken as 0.1 eV. The transitions between bands are smeared by 0.1 eV, and their lifetimes, which would smooth peaks and dips, are left out.", "A reflectance is a flat surface's at normal incidence, and the colour is that of its mirror reflection in daylight. They and ε are means over polarisations. The film is free-standing and has that mean ε, and the sunlight is AM1.5G. The sphere is far smaller than the wavelength, and a value for a range is a mean over photon energy. The dip is the lowest clear local minimum from 390 to 750 nm, and its place is only rough.", "The lowest plasmon is taken as the first energy at which ε₁ rises through zero with an ε₂ under 2, or under 5 if that zero is sharp. The strongest peak of energy loss can lie far higher. Over 8 eV ε₁ often grazes zero, so the plasmon can be many eV wide, and another zero could have counted. Its energy hasn't been tested against measurement."], "values": {"unscreened_plasma_energy_of_free_electrons_eV": 5.29, "least_unscreened_plasma_energy_over_polarisations_eV": 3.58, "polarisation_of_plasmon_and_onset": "along c", "lowest_plasmon_eV": 17.17, "interband_onset_eV": null, "reflectance_percent": {"450 nm": 40, "550 nm": 53, "633 nm": 57, "650 nm": 59}, "permittivity_at_633_nm": {"ε1": -5.3, "ε2": 13}, "dip_in_reflectance": {"wavelength_nm": 410, "reflectance_percent": 39}, "interband_ε2": {"0.5 eV": 64, "0.75 eV": 40, "1 eV": 29, "1.25 eV": 23, "1.5 eV": 21, "2 eV": 12, "3 eV": 10, "5 eV": 5.6}, "plasmonic_quality_−ε1/ε2_at_633_nm": 0.42, "colour_CIELAB": {"L*": 77, "a*": -1, "b*": 12, "C*": 12}, "sunlight_absorbed_by_an_opaque_piece_percent": 38, "daylight_through_a_10_nm_film_percent": 35, "width_of_hyperbolic_range_eV": 0.0, "absorption_of_a_small_sphere_in_water_um2_per_um3": {"400 to 700 nm": 21, "700 to 1350 nm": 4.8}, "mean_interband_ε2_from_800_to_2500_nm": 33}, "structure": {"cell": {"a": 5.03, "c": 3.781}, "sites": [["Sc", "1a", 0, 0, 0], ["Ni", "3g", 0.5, 0, 0.5], ["Al", "2c", "1/3", "2/3", 0]], "relaxed_in": "r²SCAN", "starting_structure": "a calculated one from the Alexandria database"}, "ground_state": {"method": "r²SCAN", "program": "dft", "energy_above_hull_meV_per_atom": 76, "magnetic_order": "none"}, "notes_on_the_results": {"notes": ["The free electrons' plasma energy is 5.29 eV (3.6 across c and 7.6 along c). The plasmon is given for light polarised along c, where the crystal conducts best. That polarisation's ε₁ first rises through zero at 3.03 eV, but with an ε₂ of 12 that is too damped to count as a plasmon. The lowest zero that is sharp, or has little loss, is the plasmon at 17.17 eV.", "Up to 8 eV, the mean ε₂ of the transitions between bands has local peaks of 15 at 3.4 eV and 5.7 at 7.2 eV. For light polarised along c, the ε₂ of the transitions between bands is already over 1 at 0.3 eV, the lowest energy that is looked at, so no onset is given. A clear window, in which it stays under 1 just above the plasmon, is looked for only where the plasmon lies under 5 eV.", "At 633 nm, by axis, ε is −3.7 + 13i across c and −8.4 + 11i along c. Depending on the polarisation, it reflects 53% across c and 64% along c, a contrast of 10 points by the unrounded values.", "Between 0.5 and 5 eV, a small sphere of it in water absorbs with its most prominent peak at 4.94 eV, where its cross-section for each volume is 90 μm² per μm³ and ε is −3.0 + 3.4i for the polarisation that absorbs most. The sphere's plasmon needs ε₁ near −3.5 and a small ε₂.", "From 4.59 eV to 5.53 eV, ε₁ is negative for one polarisation and positive for another, and that is the widest of several such stretches. But to count as hyperbolic it has to be larger in size than ε₂ in both, and no such range is 0.05 eV wide. Within that stretch it comes nearest at 4.72 eV, where ε is 0.81 + 6.9i across c and −4.3 + 3.7i along c."]}, "run_times": {"this_property": ["r²SCAN single point with independent-particle optics (6 atoms, 972 k-points, 85 bands, k·p interpolation between the k-points): 57 s on 4 vCPUs (AMD EPYC)."]}}